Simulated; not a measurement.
{"formula": "LaIr2Al3", "space_group": "Cmcm", "property": "relaxed structure and formation energy", "method": {"name": "r²SCAN", "program": "dft", "known_error": "On alloys and other crystals with few anions or none in our tests, it missed measured formation enthalpies by 0.05 eV per atom and volumes by 1.5% on average. Its competing phases and elements may have used one too. Put on one zero, their energies agreed within 0.13 meV per atom in nine of ten, but about one magnetic run in fifty ended in another state."}, "notes": ["A learned potential took the relaxation's first steps, and DFT finished it. No distortion of lower symmetry was looked for, except any that an order of spins or orbitals brings, so the crystal may be unstable against one.", "The values with spin–orbit coupling rest on a further run, with no atom moved. All the others leave it out.", "The hull is built from a list of measured and predicted phases of these elements, in the same method. Most of those were relaxed by a learned potential and then loosely by DFT, which in a few left the potential's cell as it was.", "In our tests the cohesive energies of 22 transition metals missed by 0.4 eV per atom on average, and a compound carries its elements' errors in proportion.", "The states at the Fermi level are averaged over about 0.1 eV.", "A label such as Al1 counts that element's sites, in the structure's order.", "The formation energy is relative to double hcp La, fcc Ir and fcc Al.", "Our list of phases has no other structure of this formula, so none was compared."], "values": {"formation_energy_eV_per_atom": -0.928, "energy_above_hull_meV_per_atom": 11, "cohesive_energy_eV_per_atom": 5.75, "band_gap_eV": 0.0, "states_at_fermi_level_per_eV_per_atom": 0.41, "unenhanced_sommerfeld_coefficient_mJ_per_K2_per_mol_of_atoms": 0.96, "density_g_per_cm3": 9.06, "volume_Å3_per_atom": 18.46, "magnetic_order": "none", "formation_energy_with_spin_orbit_eV_per_atom": -0.918, "band_gap_with_spin_orbit_eV": 0.0, "states_at_fermi_level_with_spin_orbit_per_eV_per_atom": 0.41, "dimensions_of_bonding": 3, "is_polar": false, "nearest_neighbours_Å": {"Ir–Al": 2.48, "La–Al": 3.18}, "neighbours": {"La": "11 Al at 3.18 to 3.66 Å, 4 Ir at 3.47 Å and 2 La at 3.67 Å", "Ir": "6 Al (2 at 2.48, 2 at 2.52 and 2 at 2.61 Å), 2 Ir at 2.80 Å and 2 La at 3.47 Å", "Al1": "4 Ir at 2.52 Å, 4 Al (2 at 2.60 and 2 at 2.92 Å) and 3 La (1 at 3.18 and 2 at 3.66 Å)", "Al2": "4 Ir (2 at 2.48 and 2 at 2.61 Å), 3 Al (1 at 2.60 and 2 at 3.09 Å) and 4 La (1 at 3.27, 2 at 3.43 and 1 at 3.49 Å)"}, "lowest_mixture_of_other_formulas": [{"formula": "LaIr2Al2", "space_group": "P4/nmm", "share_of_atoms": 0.556, "formation_energy_eV_per_atom": -0.966, "structure_is_from": "OQMD"}, {"formula": "La2Ir3Al9", "space_group": "Cmcm", "share_of_atoms": 0.389, "formation_energy_eV_per_atom": -0.887, "structure_is_from": "the Materials Project"}, {"formula": "IrAl", "space_group": "Pm-3m", "share_of_atoms": 0.056, "formation_energy_eV_per_atom": -1.037, "structure_is_from": "the Materials Project"}], "energy_above_that_mixture_meV_per_atom": 11}, "structure": {"cell": {"a": 10.018, "b": 7.897, "c": 5.601}, "sites": [["La", "4c", 0, 0.1497, 0.25], ["Ir", "8e", 0.2946, 0, 0], ["Al", "4c", 0, 0.5529, 0.25], ["Al", "8g", 0.1893, 0.7782, 0.25]], "relaxed_in": "r²SCAN", "before_relaxation": {"source": "a calculated one from the Alexandria database", "space_group": "Cmcm", "cell": {"a": 9.936, "b": 7.99, "c": 5.639}, "sites": [["La", "4c", 0, 0.1474, 0.25], ["Ir", "8e", 0.2908, 0, 0], ["Al", "4c", 0, 0.5455, 0.25], ["Al", "8g", 0.1852, 0.7779, 0.25]]}}, "notes_on_the_results": {"notes": ["The relaxed crystal is itself among the listed phases, one from Alexandria.", "No lower state came from starting with parallel or opposed spins."]}, "run_times": {"relaxation_and_ground_state": ["The learned potential PET-MAD, first guess at the structure, which DFT may not use (12 atoms): 12 s on 4 vCPUs (AMD EPYC).", "r²SCAN single point, 7 runs (12 atoms): from 14 s (36 k-points, spin-polarised) to 27 s (160 k-points, spin-polarised, light settings) on 4 vCPUs (AMD EPYC), summing to 2.3 min.", "r²SCAN single point, 5 runs: from 8 s (12 atoms, 420 k-points) to 29 s (24 atoms, 80 k-points, spin-polarised, light settings) on 16 vCPUs (AMD EPYC), summing to 94 s.", "r²SCAN relaxation (12 atoms, 180 k-points, 6 steps): 9 s on 16 vCPUs (AMD EPYC).", "r²SCAN single point with band energies (12 atoms, 200 k-points, bands at 197 k-points): 17 s on 16 vCPUs (AMD EPYC).", "r²SCAN single point with density of states (12 atoms, 105 k-points, 840-point k-mesh for the density of states): 7 s on 16 vCPUs (AMD EPYC).", "r²SCAN+SOC single point with density of states (12 atoms, 105 k-points, 840-point k-mesh for the density of states): 33 s on 16 vCPUs (AMD EPYC).", "Together these used 53 vCPU-minutes."]}}